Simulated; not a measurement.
{"formula": "La3CuSnSe7", "space_group": "P6_3", "property": "large polarons", "method": {"name": "r²SCAN+rVV10, by Fröhlich's model and Feynman's solution of it, from the band masses, the Born charges and the vibrations at Γ, with the response to a field in r²SCAN", "program": "dft", "known_error": "In our tests on six simple semiconductors and halides, the electrons' coupling lay within 20% of the value that follows from measurements in five (listed by Devreese, arXiv:cond-mat/0004497) and was half of it in CuCl (whose measured phonon we took from memory), and holes, edges of d or f bands and compounds of Pb, Bi or Po weren't tested."}, "notes": ["Spin–orbit coupling is left out. Where the edge is made of the p, d or f levels of Sn or Se, it can change a mass severalfold, and the other values change with the mass.", "Masses are in electron masses, at the polar phonons' energy from each band edge, and α is the Fröhlich coupling. The model leaves out short-range forces, which can trap a carrier whatever its α.", "Here k is in the reciprocal vectors of the cell that is given.", "The remaining notes are on the crystal's structure and ground state.", "r²SCAN+rVV10 puts Cu's and Ag's filled d levels too high, so such a compound's gap is typically 0.6 to 1.1 eV too narrow, and can close."], "structure": {"cell": {"a": 10.719, "c": 6.313}, "sites": [["La", "6c", 0.1372, 0.3561, 0], ["Cu", "2a", 0, 0, 0.4624], ["Sn", "2b", "1/3", "2/3", 0.5804], ["Se", "2b", "1/3", "2/3", 0.1864], ["Se", "6c", 0.0858, 0.5701, 0.7451], ["Se", "6c", 0.099, 0.2532, 0.4751]], "relaxed_in": "r²SCAN+rVV10", "starting_structure": "a calculated one from the Materials Project"}, "values": {"electron_frohlich_coupling": 1.37, "electron_polaron_binding_meV": 30, "electron_polaron_mass_m_e": 0.91, "hole_frohlich_coupling": 1.69, "hole_polaron_binding_meV": 36, "hole_polaron_mass_m_e": 1.3, "mean_longitudinal_polar_phonon_meV": 21}, "ground_state": {"method": "r²SCAN+rVV10", "program": "dft", "energy_above_hull_meV_per_atom": 0, "magnetic_order": "none"}, "notes_on_the_results": {"notes": ["ε∞ is 8.10 and ε₀ is 16.8, and 1/ε∞ − 1/ε₀, as a mean over directions, is 0.0634. The longitudinal polar modes that screen most lie between 12 and 30 meV.", "Electrons, at a point near k = (0, 0, 0.33): the conductivity mass is 0.69, and α uses ⟨√m⟩² = 0.73. Summed over the polar modes, α is 1.37, and with a mean phonon of 22 meV the length √(ħ/2mω) is 15.6 Å. The polaron is bound by 30.2 meV, and its mass is 0.91.", "Holes, at a point near k = (0, 0, 0.14): the conductivity mass is 0.93, and α uses ⟨√m⟩² = 1.0. Summed over the polar modes, α is 1.69, and with a mean phonon of 21 meV the length √(ħ/2mω) is 13.4 Å. The polaron is bound by 36.1 meV, and its mass is 1.3. By direction and band, the masses run from about 0.69 to 2.6 or more, so one mass stands for them only roughly."]}, "run_times": {"this_property": ["r²SCAN+rVV10 finite-difference Γ-point phonons with their ground state (24 atoms, 45 k-points): 29 min on 16 vCPUs (AMD EPYC).", "r²SCAN DFPT permittivity and Born charges with their ground state (24 atoms, 45 k-points, 288-point k-mesh for the field's response in a reduced basis): 27 min on 16 vCPUs (AMD EPYC).", "r²SCAN+rVV10 single point with band energies, 2 runs (24 atoms, 36 k-points): 67 s (bands at 63 k-points) and 2.0 min (bands at 64 k-points) on 16 vCPUs.", "r²SCAN+rVV10 single point with band energies (24 atoms, 36 k-points, bands at 1 k-point): 43 s on 4 vCPUs (AMD EPYC).", "Together these used 16 vCPU-hours."]}}